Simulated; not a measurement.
{"formula": "EuRu2Ge2", "space_group": "I4/mmm", "property": "surface energy and work function", "of": {"face": "(1 0 1)", "termination": "half a plane of Eu, with Ru at 0.98 Å beneath it as cut"}, "method": {"name": "r²SCAN on a slab", "program": "dft", "known_error": "In our r²SCAN tests on four faces of Fe and Ni, work functions were 0.25 to 1.0 eV too low, and Fe's mean surface energy matched measurement; other magnets' are untested."}, "notes": ["The slab was started in the crystal's magnetic order, and no other was tried at the face.", "The surface stress is rough: in our test on one face of a metal, it went from 0.8 to 1.9 N/m with the mesh and the thickness.", "The moments are sizes, for each element's outermost atoms, however deep those lie. Each is within a sphere whose radius is about 0.4 of its atom's shortest bond, so a change in that bond at the face changes the value by that alone.", "The cut leaves half of one plane on each side, and a face that ends in a whole plane can have very different values.", "The cut breaks 17.0 Eu–Ge (3.33 Å), 17.0 Eu–Ru (3.31 Å), 8.5 Ru–Ge (2.43 Å) and 8.5 Ru–Ru (3.03 Å) bonds per nm², for the two new faces together.", "The slab is bare and stoichiometric. A learned potential (PET-OMat) chose its cut and starting positions, from which r²SCAN relaxed it. A reconstruction may have been missed, and no other thickness was tried.", "The remaining notes are on the crystal's structure and ground state.", "r²SCAN puts Eu's filled 4f levels too high, which narrows the gap of a compound of divalent Eu or closes it, and its volume can be 5% too small.", "r²SCAN can choose the wrong magnetic order in a metal."], "structure": {"cell": {"a": 4.282, "c": 10.095}, "sites": [["Eu", "2a", 0, 0, 0], ["Ru", "4d", 0, 0.5, 0.25], ["Ge", "4e", 0, 0, 0.3633]], "relaxed_in": "r²SCAN", "starting_structure": "a calculated one from the Materials Project", "slab": {"atoms": 30, "thickness_A": 11.8, "surface_cell": {"a": 4.28, "b": 10.97, "gamma": 90.0}}}, "values": {"surface_energy_J_per_m2": 1.87, "work_function_eV": 3.45, "tensile_surface_stress_averaged_over_directions_N_per_m": 0.9, "outer_atoms_move_out_from_slab_middle_A": {"Eu": -0.25}, "moment_within_spheres_of_topmost_atoms_μB": {"Eu": 6.84}, "their_moment_within_spheres_in_the_crystal_μB": {"Eu": 6.75}}, "ground_state": {"method": "r²SCAN", "program": "dft", "energy_above_hull_meV_per_atom": 0, "magnetic_order": "ferromagnetic"}, "notes_on_the_results": {"notes": ["Another cut of this face gives 1.88 J/m², as the mean of its two sides."]}, "run_times": {"this_property": ["The learned potential PET-OMat, first guess at the structure, which DFT may not use (5 atoms): 7 s on 4 vCPUs (AMD EPYC).", "The learned potential PET-OMat, screening and relaxations of candidate slabs, 3 runs (at most 96 atoms): from 27 s (1 face) to 1.9 min (12 faces) on 16 vCPUs (AMD EPYC), summing to 2.8 min.", "r²SCAN relaxation in a fixed cell, 5 runs (spin-polarised, cell with vacuum): from 30 s (15 atoms, 81 k-points, 5 steps) to 2.4 min (30 atoms, 36 k-points, 4 steps) on 16 vCPUs (AMD EPYC), summing to 6.8 min.", "r²SCAN single point, 9 runs (spin-polarised): from 40 s (5 atoms, 2,873 k-points) to 1.7 min (15 atoms, 169 k-points, cell with vacuum) on 16 vCPUs (AMD EPYC), summing to 10 min.", "r²SCAN single point (5 atoms, 13×13×13 k-mesh, spin-polarised): 17 s on 4 vCPUs (AMD EPYC).", "Together these used 5.4 vCPU-hours.", "These runs were for 5 cuts of its faces together."]}}